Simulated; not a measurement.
{"material": "amorphous Al₅₀Nb₃₅Ti₁₅ oxide", "nominal_atomic_percent": {"Al": 17.09, "Nb": 11.97, "O": 65.81, "Ti": 5.13}, "how_its_cells_were_made": "The learned potential PET-MAD-S 1.6 cooled 6 melts of about 100 atoms (starting temperature 3300 to 3900 K) at 73 to 86 K/ps, with its pressure corrected to DFT's, to 45% of their starting temperature, and then to 300 K in a few ps. VASP, in r²SCAN+rVV10 without spin, then relaxed each glass's atoms and volume at 0 K. Springs kept the hot anions from pairing. So fast a quench leaves more disorder than a real glass has, and the composition may really crystallise or unmix.", "cell": "Number 6 of 6. One cell's values scatter about the glass's.", "atoms_in_the_cell": {"Al": 16, "Nb": 12, "O": 66, "Ti": 6}, "structure": {"method": "A learned potential's quench, last relaxed in r²SCAN+rVV10 by our DFT code.", "cubic_cell_side_angstrom": 10.692, "positions_angstrom": {"Al": [[8.47, 9.84, 9.39], [5.22, 0.48, 4.5], [9.17, 7.15, 0.74], [0.28, 5.35, 9.01], [10.59, 8.26, 8.92], [4.32, 7.95, 0.99], [7.2, 7.32, 5.84], [6.42, 9.53, 6.81], [1.34, 4.72, 3.21], [1.13, 3.63, 0.68], [8.39, 0.76, 3.93], [2.86, 9.4, 9.23], [2.43, 3.95, 8.26], [9.65, 9.34, 6.11], [5.57, 10.21, 9.7], [10.63, 4.22, 6.07]], "Nb": [[4.02, 6.88, 7.24], [7.21, 5.75, 8.73], [7.03, 9.56, 1.93], [0.47, 0.73, 0.08], [2.09, 2.11, 5.07], [4.2, 1.46, 7.35], [7.58, 2.84, 6.63], [3.98, 2.14, 0.15], [2.78, 10.33, 2.64], [4.55, 4.09, 4.91], [8.75, 2.81, 9.65], [6.99, 5.96, 2.58]], "O": [[5.82, 2.13, 7.52], [7.85, 6.52, 10.24], [9.71, 10.53, 4.74], [8.81, 10.24, 2.48], [7.89, 6.43, 7.15], [4.25, 5.72, 5.76], [3.07, 5.61, 8.1], [2.43, 7.44, 5.58], [1.83, 1.14, 3.55], [6.63, 0.17, 3.49], [7.01, 6.69, 4.25], [7.67, 1.54, 5.38], [10.06, 8.04, 4.69], [2.53, 3.84, 4.28], [7.86, 3.01, 0.58], [8.91, 4.05, 6.22], [7.12, 3.87, 8.67], [4.83, 4.87, 3.2], [3.14, 8.62, 7.6], [0.04, 6.79, 8.09], [4.38, 8.92, 10.18], [1.59, 4.4, 9.85], [4.78, 3.79, 0.49], [3.24, 3.16, 6.67], [3.84, 0.83, 1.69], [7.06, 9.97, 0.12], [7.76, 7.85, 1.88], [6.84, 9.87, 8.47], [0.75, 10.51, 1.7], [1.66, 6.48, 2.89], [9.55, 9.42, 7.95], [5.46, 6.41, 8.52], [9.41, 8.56, 10.26], [1.57, 0.03, 9.49], [5.33, 0.03, 6.19], [8.5, 1.84, 8.02], [3.15, 6.57, 0.64], [0.41, 2.6, 5.49], [0.1, 4.0, 2.16], [7.86, 8.98, 5.93], [5.48, 6.5, 1.4], [10.5, 8.02, 1.93], [1.98, 2.01, 0.51], [8.74, 5.67, 1.82], [2.72, 8.77, 1.58], [5.63, 7.96, 6.44], [4.44, 2.06, 4.71], [2.48, 4.25, 1.77], [9.0, 2.14, 3.03], [4.1, 0.03, 8.63], [9.44, 4.48, 9.25], [3.85, 10.04, 4.17], [0.83, 4.27, 7.55], [3.39, 2.53, 9.0], [9.34, 0.61, 10.08], [0.78, 9.43, 6.45], [5.27, 9.01, 2.08], [10.44, 2.62, 0.01], [1.47, 9.18, 3.94], [5.43, 1.19, 10.36], [0.44, 5.32, 4.76], [0.09, 6.31, 0.1], [2.66, 0.62, 6.25], [7.27, 4.16, 2.97], [1.51, 8.31, 9.89], [6.18, 3.96, 5.72]], "Ti": [[4.04, 5.12, 1.49], [1.36, 7.35, 0.89], [1.0, 7.13, 4.49], [10.35, 9.4, 3.22], [2.35, 9.36, 5.84], [8.83, 3.59, 2.09]]}}, "density": {"method": "The volume that VASP's r²SCAN+rVV10 gave after the learned potential's quench.", "known_error": "It was 4% from the measured density (root mean square) in 45 oxide glasses and dense films.", "g_per_cm3": 3.93}, "thermal_conductivity": {"method": "Calculated by the harmonic theory of Allen and Feldman, in r²SCAN+rVV10 without spin, by our plane-wave PAW DFT code. That relaxed the cell's atoms again at its volume, to 0.003 eV/Å, and found its force constants by perturbation theory, at 500 eV and Γ. They were interpolated to 4×4×4 wavevectors, with the long-ranged forces of the Born charges. A mode's diffusivity sums its couplings to the others by the heat flux, and we gave that sum's delta function a Gaussian's standard deviation of 1.3 meV, which is four spacings of the lower half of the modes. The modes have Bose–Einstein statistics, and the structure is frozen at every temperature. Anharmonicity, the long free paths of sound waves, any electrons' heat and a film's interfaces are left out.", "known_error": "It usually reads low, and it failed its check on films. For about 55 bulk oxide glasses at room temperature, it gave a median 0.8 of the measured value, and 0.65 to 1.1 for eight in ten. About a quarter of those were measured as diffusivities, which we multiplied by our own heat capacities. For 19 oxide and nitride films the median was 0.8 too, but that range was 0.5 to 1.6, and it predicted the changes between one laboratory's films no better than assuming none. In–Zn and In–Ga–Zn oxides read 0.45 to 0.75, and no oxide of Hf or Zr could be checked. Other temperatures are nearly unchecked, and the cold values can be much lower still, as Si₃N₄'s was at 100 K.", "at_300_k_w_per_m_k": 1.04, "along_x_y_and_z_at_300_k_w_per_m_k": [1.04, 1.03, 1.04], "by_temperature_w_per_m_k": {"100 K": 0.466, "150 K": 0.68, "200 K": 0.837, "250 K": 0.951, "300 K": 1.04, "400 K": 1.14, "500 K": 1.21, "600 K": 1.24}}, "dielectric_response": {"method": "Perturbation theory in r²SCAN+rVV10 by our DFT code, on a shifted 2×2×2 mesh, with the ions' part from the harmonic modes at Γ. One soft mode can dominate that part in a cell.", "known_error": "These weren't themselves checked against measurements. In 356 oxide cells both constants were a median 2% above those of a method in VASP, whose static constant erred by about 25% against measured oxides. That one was 1.6 to 1.8 times too high for five of nine films with much La or Zr, and only 0.4 to 0.6 of the four highest measured constants, those of Nb₂O₅, SrTa₂O₆, LaLuO₃ and a bismuth borate.", "electronic_dielectric_constant": 3.96, "static_dielectric_constant": 14.6, "mean_born_charges_e": {"Al": 3.18, "Nb": 5.5, "O": -2.2, "Ti": 4.68}}, "run_times": ["r²SCAN+rVV10 relaxation, perturbation theory with a field and Allen–Feldman sums in our DFT code (100 atoms): 419 s on 16 vCPUs (AMD EPYC)."]}